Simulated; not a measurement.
{"title": "Diffusion of Pd through ZrSi₂, by Zr vacancies", "series": ["Guests in ZrSi₂, on the Zr site", "Pd in silicides, on a metal's site"], "method": "Plane-wave PAW DFT in our DFT code, in a neutral periodic cell of the ideal crystal, of fixed size, at 0 K, with no zero-point energy or spin–orbit coupling. The learned potential PET-MAD-S 1.6 proposed starting structures, and gives none of the values. r²SCAN relaxed them with quicker settings: a 2×2×2 k-mesh, a smearing of 0.2 eV, coarser grids, larger cores for a host's late metals, and plane waves that fade out around 390 eV. r²SCAN's energies are single points at those structures, on a 5×5×5 mesh (interpolated from a coarser one) with that cutoff at 390 eV and a search for lower electronic and magnetic states, and are extrapolated from a smearing of 0.1 eV to none. PBEsol, RPBE and optB86b-vdW gave single points on the coarse mesh, with spin only where r²SCAN has moments and with those structures stretched to each one's own lattice, and take r²SCAN's correction for the mesh.", "search": "The potential found 28 forms and tried 124 paths between them. r²SCAN then made 32 relaxations, screened the saddles that could matter by single points, and made 33 climbing-image elastic bands, from bent starts. No saddle's vibrations were calculated. The search allows one vacancy, within 6.6 Å of the guest, and at most one host atom on a wrong site, so it leaves out clusters of vacancies. This is diffusion through the perfect lattice, while in a real film grain boundaries are often much faster.", "definitions": "The migration barrier is the highest saddle of the lowest path found on which the guest can travel without end, over the defect's lowest form. The pair has to travel as a whole, so the vacancy must also get round the guest, or leave it and come back. A binding energy is positive where the two attract. The activation energies are the highest saddle over the lone guest on its site, with and without the cost of making the vacancy, and hold at low temperature while few guests are paired. But where a vacancy costs less than the binding energy, most guests on these sites are paired in equilibrium, so the one with equilibrium vacancies counts from the pair, and equals the migration barrier. Clusters aren't allowed for. A guest that prefers another sort of site has to pay that difference too. A removed host atom goes to a reservoir at either of two limits. Each is where the host meets that pure element (hexagonal close-packed Zr; diamond-cubic Si) or, if that comes first, where the other element's vacancies cost nothing. Each method has its own limits, which are named as in r²SCAN. These are outer bounds, which ignore antisites, the host's other compounds and any that the guest would form. A relaxation volume is by how much the defect would swell the crystal at a fixed shape (which the bulk modulus also assumes), and directions are on the conventional cell's three axes.", "known_errors": "Against measurements, the main method's activation energies with equilibrium vacancies, taken at a pure element's chemical potential or midway between the two and not at these records' narrower limits, were 51% off on average (2.25 eV, and at worst 101% too high, for Mo in MoSi₂) for 10 cases in TiC, ZrC, NbC, NiAl, MoSi₂, TiSi₂, CoSi₂ and TiN, and 9 were too high. That misses our mark for the values. The other functionals erred alike. The cell's size and the search's limits explain a part. The rest, which wasn't tested, is probably that real samples are off stoichiometry, and diffuse by clusters of defects or along boundaries. So diffusion in a real film may be many decades faster. The barrier wasn't checked apart from the other terms. In tests, a final mesh 1.6 times as dense moved 9 barriers by 0.01 eV on average (0.4% of their size, and 0.03 eV at most), and 21 vacancies' formation energies by 0.03 eV on average (1.4% of their size, and 0.13 eV at most). Cells of twice the size moved 14 barriers by 0.09 eV on average (3.0% of their size, and 0.39 eV at most), and 12 vacancies' formation energies by 0.07 eV on average (2.3% of their size, and 0.29 eV at most). VASP in our DFT code's place moved 7 barriers by 0.01 eV on average (0.3% of their size, and 0.02 eV at most), and 4 vacancies' formation energies by 0.01 eV on average (0.3% of their size, and 0.02 eV at most). The search can miss a lower path or form. Of 53 routes that a test searched again, twice as hard and with other potentials, 4 ended with a saddle or a resting form over 0.1 eV lower, and 2 with one that much higher, by up to 23% of the barrier. Binding energies are less sure in proportion. The denser mesh moved 7 of them by 0.03 eV on average (9% of their size, and 0.06 eV at most), and the larger cells moved 10 by 0.04 eV (10%, and 0.14 eV at most).", "host": {"name": "ZrSi₂", "structure": "ZrSi₂ type (C49)", "space_group": "Cmcm (63)", "r²SCAN lattice constants, Å": [3.688, 14.868, 3.666], "r²SCAN bulk modulus, GPa": 133, "supercell": "120 sites, at least 13.93 Å from their images", "formation energy, eV per atom": {"r²SCAN": -0.66, "PBEsol": -0.76, "RPBE": -0.63, "optB86b-vdW": -0.67}, "r²SCAN mean Bader charges, e": {"Zr": 1.44, "Si": -0.72}, "r²SCAN chemical potentials, in eV from the pure elements'": {"Zr-rich (where Si vacancies cost nothing)": {"Zr": -0.4, "Si": -0.79}, "Si-rich": {"Zr": -1.99, "Si": 0.0}}}, "values": {"migration barrier, eV": {"r²SCAN": 3.38, "PBEsol": 3.64, "RPBE": 3.29, "optB86b-vdW": 3.41}, "vacancy's formation energy, eV": {"against pure Zr": {"r²SCAN": 3.59, "PBEsol": 3.58, "RPBE": 3.28, "optB86b-vdW": 3.44}, "Zr-rich (where Si vacancies cost nothing)": {"r²SCAN": 3.19, "PBEsol": 3.58, "RPBE": 3.05, "optB86b-vdW": 3.44}, "Si-rich": {"r²SCAN": 1.6, "PBEsol": 1.3, "RPBE": 1.39, "optB86b-vdW": 1.43}}, "activation energy with equilibrium vacancies, eV": {"Zr-rich (where Si vacancies cost nothing)": {"r²SCAN": 6.72, "PBEsol": 7.26, "RPBE": 6.43, "optB86b-vdW": 6.94}, "Si-rich": {"r²SCAN": 5.13, "PBEsol": 4.98, "RPBE": 4.77, "optB86b-vdW": 4.93}}, "binding energy of the lowest pair, eV": {"r²SCAN": -0.15, "PBEsol": -0.04, "RPBE": -0.09, "optB86b-vdW": -0.09}, "activation energy at a fixed concentration of vacancies, eV": {"r²SCAN": 3.53, "PBEsol": 3.68, "RPBE": 3.38, "optB86b-vdW": 3.5}, "the path's highest hop that moves the guest": {"in which": "an atom of Zr moves 2.11 Å, an atom of Si moves 1.64 Å and the guest moves 1.51 Å", "its top over the lowest pair, eV": {"r²SCAN": 3.38, "PBEsol": 3.64, "RPBE": 3.29, "optB86b-vdW": 3.41}}, "directions": "That barrier is for travel along [1 0 0] or any equivalent. A vacancy that goes further than 6.6 Å from the guest wasn't tried, and might open more directions at that barrier.", "migration barrier within the (0 1 0) plane or any equivalent (an upper bound), eV": {"r²SCAN": 3.67, "PBEsol": 3.97, "RPBE": 3.56, "optB86b-vdW": 3.71}, "agreement": "r²SCAN, PBEsol, RPBE and optB86b-vdW put the migration barrier from 3.29 to 3.64 eV, a spread of 10% of r²SCAN's value."}, "rates": {"about": "Each is log₁₀ of a rate in s⁻¹, as ν exp(−E/kT) with that functional's energy. ν is 4.7 THz, the frequency in a sine-shaped well of the limiting hop's r²SCAN height, length and mass. That leaves out the entropy and the number of equivalent hops, which can add two or more decades, and an error of 0.1 eV is 0.75 decades at 400 °C.", "one pair's passages over the highest saddle": {"100 °C": {"r²SCAN": -32.9, "PBEsol": -36.5, "RPBE": -31.8, "optB86b-vdW": -33.4}, "400 °C": {"r²SCAN": -12.6, "PBEsol": -14.6, "RPBE": -12.0, "optB86b-vdW": -12.9}, "800 °C": {"r²SCAN": -3.2, "PBEsol": -4.4, "RPBE": -2.8, "optB86b-vdW": -3.4}}}, "the lowest form, in r²SCAN": {"form": "The guest lies off the sites, 0.92 Å from the nearest. Empty sites: Zr (0.9 Å from the guest), Zr (4.1 Å from the guest).", "guest's nearest atoms' distances, Å": {"Si": [2.36, 2.41, 2.52, 2.54, 2.57, 2.81, 2.98]}, "guest's Bader charge, e": -0.78, "guest's Bader volume, Å³": 18.8, "guest's moment, μB": 0.0, "relaxation volume, Å³": -8.5, "atoms around the guest (x y z from it, Å)": "Si -0.16 -1.69 -1.64; Si 1.72 -1.67 0.25; Si 1.45 1.54 -1.38; Si -2.13 -1.35 0.36; Si -0.27 -1.32 2.19; Si -1.96 1.49 -1.35; Si 1.42 1.53 2.12; Si -2.01 1.57 2.16; Zr -0.26 0.75 -3.30; Zr 3.39 0.76 0.37"}, "the highest saddle, in r²SCAN": {"on a hop in which": "an atom of Zr moves 2.11 Å, an atom of Si moves 1.64 Å and the guest moves 1.51 Å", "guest's nearest atoms' distances, Å": {"Si": [2.27, 2.37, 2.39, 2.47, 2.54], "Zr": [2.93]}, "guest's Bader charge, e": -1.03, "guest's Bader volume, Å³": 18.4, "guest's moment, μB": 0.0, "relaxation volume, Å³": 5.3, "atoms around the guest (x y z from it, Å)": "Si 1.67 1.07 1.09; Si -0.64 -1.00 -2.05; Si -0.34 -2.06 1.16; Si -2.11 0.88 0.92; Si 1.45 -1.92 -0.83; Zr -0.31 0.16 2.91; Si 1.48 2.45 -0.88; Si 1.39 0.89 -2.64; Si -2.18 2.43 -0.89; Zr -0.33 3.27 0.97; Zr 3.36 0.15 -0.85"}, "path": {"about": "Energies here are r²SCAN's with the quicker settings, over form A, which is the lowest with the final ones. These hops can be repeated without end, and each round advances the guest by 1.84 Å along [1 0 0] on average.", "forms": {"A": {"energy, eV": 0.0, "form": "The guest lies off the sites, 0.92 Å from the nearest. Empty sites: Zr (0.9 Å from the guest), Zr (4.1 Å from the guest)."}, "B": {"energy, eV": 3.18, "form": "The guest lies off the sites, 0.98 Å from the nearest. Empty or shared sites: Zr (1.0 Å from the guest), Si (3.3 Å from the guest), Zr (5.1 Å from the guest), Zr (5.4 Å from the guest). An atom of Si lies off the sites, 2.33 Å from the guest. An atom of Zr (4.5 Å from the guest) lies off the sites, 2.53 Å from an atom of Si."}, "C": {"energy, eV": 0.38, "form": "The guest lies off the sites, 1.98 Å from the nearest. Empty sites: Zr (2.9 Å from the guest), Zr (2.9 Å from the guest)."}}, "hops": [{"from": "A", "to": "B", "in which": "an atom of Zr moves 2.11 Å, an atom of Si moves 1.64 Å and the guest moves 1.51 Å", "top, eV": 3.36}, {"from": "B", "to": "B", "in which": "the guest moves 0.84 Å", "top, eV": 3.26}, {"from": "B", "to": "A", "in which": "an atom of Zr moves 2.11 Å, an atom of Si moves 1.64 Å and the guest moves 1.51 Å", "top, eV": 3.36}, {"from": "A", "to": "C", "in which": "the guest moves 2.22 Å", "top, eV": 1.83}, {"from": "C", "to": "A", "in which": "the guest moves 2.14 Å", "top, eV": 1.63}]}, "run_times": ["r²SCAN relaxation of the perfect supercell, in our DFT code (120 atoms): 83 s on 16 vCPUs (AMD EPYC).", "r²SCAN single points at the full cutoff, on the fine mesh with a search for lower electronic states, and on the coarse mesh, in our DFT code, 11 runs (119 to 120 atoms): 26 to 41 s each on one H100.", "single points in PBEsol, RPBE, optB86b-vdW, in our DFT code, 4 runs (119 to 120 atoms): 9 to 37 s each on one H100.", "relaxations of a reference crystal or molecule in each functional, in our DFT code, 8 runs (1 to 8 atoms): 5 to 55 s each on 8 vCPUs (AMD EPYC, Intel Xeon).", "a search for forms and paths with the learned potential PET-MAD-S 1.6, which only proposes structures (119 atoms): 2,322 s on 8 vCPUs (AMD EPYC).", "a stretch of the search for the lowest path, which is many r²SCAN relaxations and elastic bands, in our DFT code (119 atoms): 843 s on one H100.", "a search for single sites' forms with the learned potential PET-MAD-S 1.6, which only proposes structures, 2 runs (119 to 120 atoms): 129 to 249 s each on 4 vCPUs (AMD EPYC, Intel Xeon).", "r²SCAN relaxations of one site, in our DFT code, 2 runs (119 to 120 atoms): 222 to 412 s each on 8 vCPUs (AMD EPYC, Intel Xeon Platinum 8488C)."]}